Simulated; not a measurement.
{"formula": "LaTe3", "space_group": "Cmcm", "property": "sound speeds, the Debye temperature, and rough estimates of the thermal conductivity", "method": {"name": "Christoffel's equation for sound, starting from the crystal as relaxed in rVV10", "program": "VASP 6.6.1", "run_in": "rVV10", "by_quantity": ["Debye temperature, longitudinal speed of sound, transverse speed of sound: rVV10, from the elastic constants"], "in_general": "The elastic constants, from strained cells in the ground state's own method, give the speeds and the Debye temperature. Cahill's model gives the conductivity of a glass, and Slack's formula a rough one for the crystal, with no scattering calculated and the anharmonicity guessed from Poisson's ratio. In our test on 51 measured crystals, with r²SCAN's elastic constants, Slack's was typically off by a factor of 2.6, either way. The ground state's own program gives the stresses. Our own scripts fit the elastic constants to them, and apply the published formulas."}, "caution": "Some of these results are doubtful; see the notes after them.", "structure": {"cell": {"a": 4.485, "b": 26.866, "c": 4.485}, "sites": [["La", "4c", 0, 0.1692, 0.25], ["Te", "4c", 0, 0.2956, 0.25], ["Te", "4c", 0, 0.5705, 0.25], ["Te", "4c", 0, 0.9297, 0.25]], "relaxed_in": "rVV10", "starting_structure": "a calculated one from the Materials Project"}, "values": {"longitudinal_sound_speed_of_a_polycrystal_in_km/s": 3.21, "shear_sound_speed_of_a_polycrystal_in_km/s": 1.74, "Debye_mean_of_the_sound_speeds_in_km/s": 1.86, "highest_sound_speed_in_any_direction_in_km/s": 4.18, "lowest_sound_speed_in_any_direction_in_km/s": 1.29, "acoustic_impedance_of_a_polycrystal_in_MRayl": 20.6, "Debye_temperature_from_the_elastic_constants_in_K": 171, "least_lattice_thermal_conductivity_at_300_K_by_Cahill's_model_in_W/(m_K)": 0.35, "lattice_thermal_conductivity_at_300_K_by_Slack's_formula_in_W/(m_K)": null}, "notes_on_the_results": {"notes": ["Sound, from the elastic constants by VASP's rVV10: in a polycrystal 3.21 km/s lengthwise and 1.74 in shear, from a bulk modulus of 40.2 GPa, a shear modulus of 19.5 GPa and a density of 6.41 g/cm³. Its acoustic impedance is 20.6 MRayl.", "The three waves' speeds in km/s are 3.68, 2.59 and 1.29 along a; 2.84, 1.30 and 1.29 along b; 3.68, 2.59 and 1.30 along c. Over all directions they range from 1.29 to 4.18.", "Debye temperature: 171 K, from a mean speed of 1.86 km/s, which is over the single crystal's directions and weights the slowest waves most.", "Cahill's model gives 0.35 W/(m K) at 300 K for the conductivity that its lattice would have as a glass, which is roughly the least that it could have.", "In rVV10 it is a metal, whose electrons carry and scatter heat, so Slack's estimate is left out.", "A strain moves atoms by up to 0.09 Å, so a constant may depend on the strain's size."]}, "run_times": {"this_calculation": ["The learned potential PET-OMat, finite-difference Hessian to precondition DFT's relaxation, 7 runs (8 atoms): 9 to 14 s each on 4 vCPUs (AMD EPYC), summing to 90 s.", "VASP, rVV10 relaxation in a fixed cell for the elastic constants, 7 runs (8 atoms, 15×15×15 k-mesh): from 29 min (2 steps) to 2.4 h (3 steps) on 16 vCPUs, summing to 11 h.", "VASP, rVV10 single point for the elastic constants (8 atoms, 15×15×15 k-mesh): 28 min on 16 vCPUs (AMD EPYC).", "Together these used 184 vCPU-hours."]}}